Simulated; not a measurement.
{"step": "Si–F → bare Si + F in a nearby bond, in a cell of charge +1", "site": "a dangling bond on Si, backed by three C", "place": "0.8 Å into the 4H-SiC from interface 1, the Si face, (0001), of 4H-SiC under SiO₂", "stack": "SiO₂ on the polar faces of 4H-SiC", "series": ["F that leaves one passivated site, to end in a nearby bond (at H183, a dangling bond on Si, backed by three C) in a stack of SiO₂ on the polar faces of 4H-SiC, by the charge", "the step X–F → bare X + F in a nearby bond, in a cell of charge +1 (X is the site's own atom), at the dangling bonds in a stack of SiO₂ on the polar faces of 4H-SiC"], "model": "The clean cell has 282 atoms and is 11.1 × 11.1 Å in the plane. It repeats 15 Å of 4H-SiC and 11 Å of amorphous SiO₂, with no vacuum. In the plane the 4H-SiC has r²SCAN's lattice constant (a = 3.078 Å). The film is one small, fully bonded network of about 2.2 g/cm³, which stands in for the glass. Interface 1 has 11 Si–O bonds to the film, with one C adatom on three Si. Interface 2 has eight C–Si and three C–O bonds to the film. The cell is one of 48 networks that were annealed by switching bonds under a model of springs, with eight H atoms on chosen sorts of site. The learned potential PET-MAD relaxed the lowest, and r²SCAN chose among eight for a low energy, a clean gap, a small field in the channel and a usual density. The cell was aged until 47 anneals and pushes with PET-MAD proposed nothing that r²SCAN put 0.01 eV lower. r²SCAN then relaxed its atoms and its period. A real interface has many local structures, and this is only one.", "method": "Plane-wave PAW DFT in our DFT code, with waves that fade out about a cutoff of 510 eV and end at 561, the one k-point (¼, ¼, ¼) and 0.01 eV of Gaussian smearing. A model of springs sketched routes for this step, with its possible partners and the sides from which they meet. PET-MAD and another learned potential followed those, and proposed 5 routes. The meta-GGA r²SCAN took a single point at each one's top, and relaxed the ends of each, with all atoms free in a fixed lattice. It ran a climbing-image nudged elastic band of five inner images on 2 of them, and the one with about the lowest top is given, with a preference for the named bonds and for low ends. The screened hybrid HSE06 then relaxed that route's ends and band again. The values in the double range-separated hybrid HISS are single points on HSE06's structures. A charge's periodic images are removed by this study's own solution of Komsa and Pasquarello's model for layered dielectrics. A band edge is the bulk's in the same functional, lined up by the potential in its layer. Every functional's start, top and end were solved with a search for lower electronic states. This is one step at one site of one model, and another mechanism can be lower. The energies have no vibrations, tunnelling or temperature.", "known_errors": "Against 10 measured activation energies of H₂'s reaction with dangling bonds and of the H's loss, with zero-point terms, HSE06 was 0.35 eV off on average (16% of their size). That missed our marks, but beat predicting no change between like cases. The others' mean misses were: HISS 0.36 eV (17%), r²SCAN 0.39 eV (18%). At the Si and Ge of a channel, its barriers counted from H₂ in the gas were on average 0.33 eV too low (21%), and its energies to free an H atom 0.48 eV too high (18%). Some of the measured barriers count from H₂ dissolved in the oxide, which could move that first error by 0.1 eV (6%) either way. Those are all in Si, SiGe, SiC or SiO₂, and no other material's, passivant's or step's energy was checked. This stack's HSE06 barrier for holes from 4H-SiC into amorphous SiO₂, at its (0001) face, is 0.64 eV (23%) under the median of 4 laboratories' measurements, which span 1.1 eV. This stack's HSE06 barrier for electrons from the valence edge of 4H-SiC into amorphous SiO₂, at its (0001) face, is 0.72 eV (12%) under one laboratory's measurement. In 162 cases drawn at random, a wider search from another seed found a top over 0.1 eV lower in r²SCAN for 11, by up to 1.05 eV (65% of its barrier). In 124 cases, VASP's r²SCAN barrier on the same structures differed by 0.01 eV on average (0.9%). A site alone was relaxed once from the clean stack's structure, with no search for lower forms. ", "notes": ["In HSE06 and r²SCAN F283 ends on Si178 alone, and not midway in a bond.", "In HSE06 the program warned that an end may lie above its minimum, which would make the barrier from it too low.", "In HSE06 the path dips at least 0.12 eV under its start on that side of the top, so the barrier from that dip is higher.", "In HSE06, HISS and r²SCAN the start has a hole in the stack's own bands, or on atoms further from the site. Its energy then may depend on this thin cell, so no barrier or reaction energy uses it."], "conventions": "The reaction energy is the end's less the start's. Each is this route's own local minimum, with the reactants or the products side by side, and their lowest form can lie well under it. Atoms keep their numbers in the clean stack, but for added ones and the site's own H, which follow those, and z runs across the layers. Each near atom is given in one periodic image, so a bond may cross the cell's edge. An IAO charge is an atom's charge in our DFT code's intrinsic atomic orbitals. This thin cell's gap is wider than the bulk's, so it can hold a carrier on atoms that it would leave in a thick layer.", "bonds_in_HSE06": {"broken": ["Si171–F283", "Si178–C181"], "formed": ["Si178–F283"]}, "reverse_barrier_eV": {"HSE06": 1.95, "HISS": 2.05, "r²SCAN": 1.94}, "eV over the neutral passivated site alone and a hole at the valence edge of 4H-SiC": {"top": {"HSE06": 1.64, "HISS": 1.36, "r²SCAN": 1.89}, "end": {"HSE06": -0.31, "HISS": -0.69, "r²SCAN": -0.05}}, "paths": {"HSE06": {"distance_along_it_angstrom": [0.0, 0.74, 1.64, 1.95, 2.75, 3.67, 4.56], "uncorrected_energy_eV": [0.0, -0.12, 0.17, 0.42, 1.27, -0.15, -0.67], "lengths_angstrom": {"C153–F283": [2.63, 2.6, 2.46, 2.41, 2.32, 2.52, 2.75], "Si171–F283": [1.59, 1.59, 1.6, 1.62, 1.99, 2.99, 3.6], "Si178–C181": [1.99, 2.77, 3.03, 3.05, 3.08, 3.07, 3.07], "Si178–F283": [3.5, 3.47, 3.03, 2.81, 2.01, 1.62, 1.6]}}, "r²SCAN": {"distance_along_it_angstrom": [0.0, 0.81, 1.81, 2.76, 3.4, 4.09, 4.65], "uncorrected_energy_eV": [0.0, 0.11, 0.55, 1.51, 0.56, -0.28, -0.41], "lengths_angstrom": {"C153–F283": [2.63, 2.61, 2.44, 2.34, 2.44, 2.65, 2.76], "Si171–F283": [1.59, 1.59, 1.61, 2.0, 2.69, 3.33, 3.59], "Si178–C181": [2.0, 2.83, 3.04, 3.07, 3.08, 3.06, 3.08], "Si178–F283": [3.51, 3.47, 2.92, 2.03, 1.66, 1.61, 1.6]}}}, "rates": {"about": "Estimates as (kT/h) exp(−barrier/kT), with any zero-point term above, and with no entropy or tunnelling. They are for atoms that already lie as at that end, so the supply of a reactant isn't in them. A barrier under 0.15 eV has none, nor has a path with no top between its ends, or an end that is held or that lies over a dip. The isotope ratio is from the harmonic partition functions of the modes above. An error of 0.1 eV is a factor of 18 at 125 °C, and of 6 at 400 °C.", "reverse at 125 °C": {"log10_per_second": {"HSE06": -11.8, "HISS": -13.0, "r²SCAN": -11.6}, "spread_in_decades": 1.4}, "reverse at 400 °C": {"log10_per_second": {"HSE06": -1.5, "HISS": -2.2, "r²SCAN": -1.4}, "spread_in_decades": 0.8}}, "electrons_in_HSE06": {"gap of 4H-SiC, eV": 3.13, "start": {"iao_charges": {"F283": -0.52, "Si171": 1.34, "C153": -1.07, "Si178": 1.01}, "hirshfeld_spins": {"C14": 0.03, "C3": 0.03, "C133": 0.02, "O271": 0.01}}, "top": {"iao_charges": {"F283": -0.5, "Si171": 1.26, "C153": -1.11, "Si178": 1.26}, "hirshfeld_spins": {"C181": 0.61}, "localised orbitals over the valence edge of 4H-SiC": [{"eV": 2.08, "spin": "down", "filling": 0.0, "largest_shares": {"C181": 0.28, "Si178": 0.15, "C160": 0.11, "H182": 0.06}}]}, "end": {"iao_charges": {"F283": -0.52, "Si171": 1.2, "C153": -1.08, "Si178": 1.37}, "hirshfeld_spins": {"C181": 0.63}, "localised orbitals over the valence edge of 4H-SiC": [{"eV": -0.15, "spin": "up", "filling": 1.0, "largest_shares": {"C181": 0.51}}, {"eV": 2.2, "spin": "down", "filling": 0.0, "largest_shares": {"Si171": 0.39}}]}}, "ends_in_HSE06": {"start": [{"atom": "F283", "bonds_angstrom": {"Si171": 1.588}}, {"atom": "Si171", "bonds_angstrom": {"F283": 1.588, "C156": 1.863, "C153": 1.867, "C155": 1.889}, "bond_angles_degrees": [98.8, 105.5, 109.1, 113.2, 114.3, 115.6]}, {"atom": "C153", "bonds_angstrom": {"Si179": 1.859, "Si171": 1.867, "Si138": 1.89, "Si178": 1.929}, "bond_angles_degrees": [106.8, 107.3, 107.6, 108.3, 108.9, 117.5]}, {"atom": "Si178", "bonds_angstrom": {"C160": 1.839, "C152": 1.926, "C153": 1.929, "C181": 1.99}, "bond_angles_degrees": [74.4, 103.7, 108.1, 109.0, 126.4, 126.7]}], "end": [{"atom": "F283", "bonds_angstrom": {"Si178": 1.598}}, {"atom": "Si171", "bonds_angstrom": {"C156": 1.8, "C153": 1.809, "C155": 1.813}, "bond_angles_degrees": [116.1, 118.2, 118.4]}, {"atom": "C153", "bonds_angstrom": {"Si171": 1.809, "Si178": 1.875, "Si179": 1.881, "Si138": 1.95}, "bond_angles_degrees": [100.3, 106.1, 107.1, 111.5, 115.0, 115.5]}, {"atom": "Si178", "bonds_angstrom": {"F283": 1.598, "C160": 1.837, "C152": 1.848, "C153": 1.875}, "bond_angles_degrees": [104.5, 108.2, 109.0, 109.6, 112.6, 112.9]}]}, "near_atoms_in_HSE06_angstrom": {"start": {"F283": [0.66, 1.31, 0.25], "Si171": [0.96, 1.18, -1.31], "Si178": [-1.35, -1.1, -1.31], "C153": [-0.73, 0.64, -1.88], "O226": [1.56, -1.4, 0.51], "O264": [2.14, 0.81, 2.05], "Si168": [1.8, -1.69, -1.09], "O277": [-2.03, 2.04, 0.31], "C152": [0.13, -2.27, -1.74], "C155": [2.33, -0.02, -1.78], "Si179": [-1.95, 1.92, -1.31], "C156": [1.44, 2.9, -1.86], "C160": [-2.8, -1.56, -2.34], "C181": [-2.82, -1.48, -0.03], "H182": [-2.83, -1.44, 1.06], "Si220": [2.67, 2.34, 1.98], "Si138": [-0.71, 0.67, -3.77], "Si176": [-3.9, -0.46, -1.36], "O241": [2.89, 3.01, 0.5], "C163": [-3.64, 1.37, -1.88], "Si137": [0.16, -2.27, -3.69], "Si140": [2.32, -0.05, -3.69], "C123": [0.61, -0.55, -4.34], "Si175": [-3.18, -3.01, -1.28], "Si174": [3.12, 3.31, -1.11], "Si141": [1.46, 2.91, -3.74]}, "top, those over 0.1 Å from the start": {"F283": [0.0, 0.0, 0.0], "Si171": [0.94, 1.09, -1.37], "Si178": [-1.01, -0.93, -1.48], "C153": [-0.71, 0.77, -2.07], "O226": [1.83, -1.62, 0.51], "O264": [1.92, 0.89, 1.61], "Si168": [1.91, -1.76, -1.11], "C156": [1.42, 2.86, -1.77], "C160": [-2.66, -1.48, -2.08], "C181": [-3.53, -1.67, 0.13], "H182": [-3.44, -1.6, 1.2], "Si138": [-0.69, 0.73, -3.91], "Si176": [-3.98, -0.43, -1.29], "O241": [2.92, 3.13, 0.52]}, "end, those over 0.1 Å from the start": {"F283": [-1.12, -0.99, 0.27], "Si171": [1.09, 1.19, -1.55], "Si178": [-1.06, -1.05, -1.33], "C153": [-0.62, 0.7, -1.85], "O226": [1.64, -1.47, 0.45], "O264": [1.83, 0.94, 1.55], "Si168": [1.88, -1.74, -1.15], "C152": [0.22, -2.28, -1.81], "C160": [-2.67, -1.51, -2.09], "C181": [-3.68, -1.73, 0.12], "H182": [-3.6, -1.68, 1.2], "Si220": [2.56, 2.37, 1.89], "Si176": [-3.98, -0.47, -1.28], "O241": [2.92, 3.15, 0.49], "Si175": [-3.27, -3.05, -1.21]}}, "other_routes_in_r²SCAN": ["Its top lies 0.13 eV over the given one's, and in it Si176–C181 also forms."], "run_times": ["r²SCAN relaxation in our DFT code (282 atoms): 48 s on 16 vCPUs (AMD EPYC).", "r²SCAN single point with a search for lower states in our DFT code, 2 runs (282 atoms): 100 to 232 s each on 16 vCPUs (AMD EPYC, Intel Xeon).", "sketches of the reaction's routes from a model of springs: 5 s on 2 vCPUs (AMD EPYC).", "searches for saddles and their ends with a learned potential, and not DFT (282 atoms): 74 s on one shared H100.", "r²SCAN single point in our DFT code, 5 runs (282 atoms): 64 to 169 s each on 16 vCPUs (AMD EPYC, Intel Xeon).", "r²SCAN relaxation of a reaction's end in our DFT code, 11 runs (282 atoms): 90 to 417 s each on 16 vCPUs (AMD EPYC, AMD EPYC 9755, Intel Xeon).", "search of the reaction's routes with the learned potential PET-MAD (282 atoms): 1,340 s on 16 vCPUs (AMD EPYC).", "r²SCAN elastic band in our DFT code, 2 runs (282 atoms): 3,357 to 4,178 s each on 16 vCPUs (Intel Xeon).", "r²SCAN single point with a search for lower states in our DFT code, 3 runs (282 atoms): 13 s each on one H100.", "HSE06 relaxation in our DFT code (282 atoms): 221 s on 16 vCPUs (AMD EPYC).", "HSE06 single point with a search for lower states in our DFT code (282 atoms): 29 s on one H200.", "HSE06 relaxation of a reaction's end in our DFT code, 3 runs (282 atoms): 15 to 21 s each on one H100.", "HSE06 elastic band in our DFT code (282 atoms): 202 s on one H100.", "HSE06 single point with a search for lower states in our DFT code, 4 runs (282 atoms): 31 to 41 s each on one H100.", "HISS single point with a search for lower states in our DFT code, 4 runs (282 atoms): 45 to 50 s each on one H100.", "HISS single point with a search for lower states in our DFT code (282 atoms): 53 s on one H200."]}